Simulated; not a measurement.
{"material": "amorphous SiO₂/largely crystalline HfO₂ with an oxide layer of 75% P and 25% Nb", "family": "dipole layers between amorphous silica and largely crystalline hafnia", "design": {"dopant": "Nb", "codopant": "P", "share": 75}, "added_cations_1e14_per_cm2": {"Nb": 1.81, "P": 5.44}, "method": "Learned potentials made this structure. NEP89 quenched the two films, and PET-MAD relaxed them, and then, with every mass set to 25 u, melted the middle of the stack at 5000 K, held it at 3200 K for 4.5 ps, cooled it to 1400 K in 9 ps and then to 100 K, and relaxed it. r²SCAN at 500 eV (PAW, Γ point, dipole correction) then relaxed it for up to 12 steps, towards 0.12 eV/Å. Atoms tagged 0 stayed where the potentials put them, and those tagged 2 moved as one body. The undoped stacks' and crystalline oxides' values were calculated beforehand in the DFT code, with the same PAW files. A threshold shift is the vacuum step of a blank, which is the same stack with a layer of HfO₂, less this stack's. Each film's order is measured by the strongest Bragg peak of its outermost 12 cations, which is 1 in a perfect crystal. With only that many atoms, even a glass has a sizeable peak by chance. They are mostly atoms that are held during the melt, so either film can be less ordered nearer the layer. A cell counts only if a chain of bonds to oxygen joins the silica to the hafnia. By our own rule, a bond is within 1.25 times the sum of two covalent radii, or 3.1 Å for Ag, Cd, Hg, Tl, Pb, Bi and Po. This test wasn't applied to the blank's cells, or to those of the check against measurements. In trials with P alone, no chain of bonds joined the silica to the hafnia in 3 of 16 cells. The shift of such a cell is that of two separate faces with the oxide between them, and not of a bonded gate stack.", "check_against_measurements": "This method missed its check: for six elements, differences between mean shifts were 0.32 V off, where 0.25 was allowed and predicting no change gives 0.44. That supports a large change's direction, and not its size. The other quantities are unchecked. No measured shift was compared for Nb. No measured shift was compared for P.", "limits": "There is no silicon channel, gate metal or fixed charge, and the layer was put at the interface by hand. The potentials have no explicit long-range electrostatics. PET-MAD's energies favour large dipoles more than r²SCAN's do, so it probably exaggerates differences between layers. The slab's free faces can set its gap. The melt's height is fixed by an assumed volume for each oxide, which the added thickness mostly repeats.", "zero_of_the_shifts": "The blank only adds HfO₂ to HfO₂, which should shift nothing, yet its vacuum step lies 0.26 ± 0.05 V from that of the stack with no layer, for an unknown cause. So the zero of these shifts is unsure by about that much, and those from the blank were mostly more negative than the measured ones.", "threshold_shift_of_all_cells_V": {"mean": -0.595, "standard_error": 0.086, "cells": 114, "mean_from_the_stack_with_no_layer": -0.318}, "r2SCAN": {"vacuum_step_hafnia_less_silica_eV": -0.762, "slab_gap_eV": 2.712, "highest_filled_state_shares": {"O": 0.96, "Si": 0.0, "Hf": 0.04, "P": 0.0, "Nb": 0.0}, "lowest_empty_state_shares": {"O": 0.32, "Si": 0.0, "Hf": 0.02, "P": 0.01, "Nb": 0.64}, "threshold_shift_V": -0.661, "largest_force_left_eV_per_angstrom": 0.108, "dopants": {"Nb": {"effective_coordination_number": 5.14, "oxygen_bond_angstrom": 1.946, "share_of_its_oxygens_on_Si": 0.3, "share_of_its_oxygens_on_Hf": 0.3}, "P": {"effective_coordination_number": 3.93, "oxygen_bond_angstrom": 1.535, "share_of_its_oxygens_on_Si": 0.25, "share_of_its_oxygens_on_Hf": 0.54}}, "strongest_Bragg_peak_of_the_outermost": {"Hf": 1.0, "Si": 0.52}, "fewest_bonds_to_cut_to_part_the_films": 6, "Si_O_Si_bridges": 43, "oxygens_on_one_Si": 10, "O_O_bonds": 0}, "structure_from_the_learned_potentials": {"cell_angstrom": [10.5, 10.5, 30.0], "elements": "O O Si O O O O O O Si Si O Si Si Si O O O Si O O O Si O O O Si Si O O Si O O O Si O Si O O Si O O O O O Si O Si O Si Si O O Si Si Si O O O O O Si O O O O Si Si O O O O Hf Hf O Hf O O Hf O Hf O O Hf Hf O Hf O Hf O O O O O O Hf O O O O O Hf O Hf O O Hf Hf O O Hf O O O O O O O O O Hf O O O O Hf O O Hf Hf Hf O O Hf O Hf Hf O O O O O Hf O O P O O O O Nb O O P O Nb O O P O O O O O O O O O P P O P", "tags": "1000010001111101010001000001111010010001110111011001110010010001001010101112121211112221212222111111221111212121222121221211221211112222222211221111111111111111111111111111", "positions_angstrom": [[5.36, 4.35, 10.179], [2.27, 1.735, 8.371], [4.449, 5.534, 6.173], [8.019, 7.15, 5.181], [8.524, 3.012, 6.405], [10.067, 5.583, 10.274], [5.318, 6.712, 5.432], [0.569, 9.319, 8.621], [6.514, 10.289, 7.671], [2.85, 0.77, 9.543], [2.424, 7.844, 11.759], [5.855, 8.387, 9.657], [10.199, 3.547, 12.938], [1.532, 0.201, 12.335], [6.81, 8.898, 8.488], [10.025, 3.158, 11.363], [5.598, 1.404, 5.808], [8.326, 9.067, 9.114], [6.651, 0.181, 6.073], [6.735, 7.722, 7.378], [9.37, 0.597, 7.824], [2.325, 1.172, 13.42], [8.494, 4.187, 7.518], [1.124, 5.967, 8.296], [9.398, 8.479, 6.872], [2.342, 7.92, 7.15], [1.857, 1.486, 6.783], [9.396, 4.101, 10.164], [4.228, 1.288, 10.171], [2.211, 6.59, 12.75], [6.535, 7.503, 13.828], [7.057, 4.287, 8.218], [6.518, 2.148, 11.053], [2.818, 5.676, 6.079], [5.484, 4.293, 8.563], [1.158, 4.178, 13.117], [4.62, 2.615, 6.306], [8.17, 0.663, 5.636], [8.886, 5.684, 7.102], [5.489, 8.56, 11.208], [1.963, 9.174, 12.536], [6.941, 6.78, 17.398], [1.88, 10.378, 6.551], [3.963, 8.07, 11.361], [5.754, 10.11, 11.532], [1.076, 6.034, 9.894], [4.791, 5.529, 7.768], [2.258, 5.029, 12.301], [4.181, 9.822, 18.235], [1.972, 9.331, 7.784], [1.638, 6.504, 6.83], [7.893, 4.323, 10.699], [10.463, 0.258, 12.732], [6.48, 3.774, 11.252], [9.27, 1.555, 6.501], [6.573, 7.714, 5.759], [1.516, 7.506, 10.442], [0.367, 1.914, 6.224], [4.869, 4.063, 5.573], [6.412, 7.732, 12.23], [4.868, 2.918, 7.907], [9.285, 6.987, 6.219], [3.149, 9.836, 8.776], [6.189, 4.089, 12.812], [9.59, 3.572, 8.546], [6.321, 9.27, 5.286], [5.327, 1.125, 11.336], [9.541, 9.507, 8.128], [1.812, 0.661, 10.812], [3.066, 2.214, 5.986], [2.034, 4.969, 10.682], [0.346, 6.641, 5.828], [4.853, 6.218, 20.267], [8.412, 5.096, 20.493], [9.905, 0.696, 21.107], [3.128, 0.695, 23.282], [6.739, 10.327, 21.006], [8.378, 9.787, 22.803], [4.864, 10.137, 20.188], [6.626, 7.382, 24.817], [9.597, 1.813, 19.351], [7.286, 2.916, 17.869], [8.824, 5.29, 18.419], [3.09, 8.091, 17.966], [10.127, 5.943, 23.293], [3.124, 4.569, 24.767], [8.381, 3.278, 24.39], [3.276, 5.209, 15.121], [4.879, 8.53, 24.387], [5.342, 4.392, 16.343], [1.379, 7.059, 23.001], [4.876, 1.814, 22.996], [4.878, 7.061, 22.999], [3.126, 9.819, 24.75], [5.59, 1.443, 19.235], [8.584, 9.563, 20.675], [2.73, 2.764, 17.708], [10.018, 6.154, 15.28], [10.076, 5.887, 21.169], [7.912, 4.87, 15.616], [10.126, 7.381, 24.816], [3.128, 5.942, 23.293], [10.38, 8.608, 21.066], [1.214, 7.049, 20.739], [6.686, 5.927, 21.165], [0.935, 6.556, 18.932], [6.627, 5.945, 23.29], [0.05, 9.7, 16.964], [10.132, 2.129, 24.81], [6.144, 1.008, 16.821], [8.378, 8.533, 24.388], [4.124, 0.189, 14.844], [8.383, 4.537, 22.81], [1.382, 1.813, 22.991], [1.373, 9.785, 22.803], [4.951, 8.1, 19.985], [6.63, 9.825, 24.759], [3.04, 6.139, 21.14], [4.883, 9.786, 22.804], [10.132, 4.571, 24.768], [1.29, 10.224, 20.637], [3.128, 2.125, 24.817], [2.2, 8.676, 19.848], [1.276, 4.925, 16.932], [4.873, 4.535, 22.811], [4.877, 3.278, 24.392], [9.091, 8.076, 17.202], [6.628, 4.572, 24.761], [3.177, 4.676, 17.001], [5.277, 9.652, 16.217], [10.373, 6.174, 17.357], [1.261, 8.191, 16.954], [8.376, 7.062, 22.999], [10.13, 0.694, 23.284], [6.628, 2.132, 24.813], [1.378, 8.529, 24.388], [6.628, 0.696, 23.285], [3.13, 7.379, 24.819], [10.127, 9.823, 24.758], [8.379, 1.813, 22.997], [7.983, 8.003, 19.427], [8.746, 3.204, 20.342], [1.38, 3.278, 24.389], [1.378, 4.534, 22.808], [9.113, 4.69, 13.416], [3.775, 1.389, 14.007], [4.667, 1.54, 12.765], [6.852, 9.202, 17.546], [7.956, 0.797, 18.707], [10.165, 10.137, 18.896], [6.833, 4.764, 17.414], [3.924, 2.686, 14.761], [6.346, 8.77, 14.76], [7.686, 8.014, 17.906], [5.511, 6.306, 14.217], [4.786, 4.588, 14.178], [3.686, 6.133, 18.363], [8.111, 0.65, 13.608], [6.65, 1.51, 18.152], [1.639, 0.539, 17.19], [3.192, 0.36, 21.099], [5.934, 4.903, 18.998], [1.359, 1.567, 19.501], [10.015, 0.112, 15.228], [10.023, 2.309, 13.98], [3.708, 4.444, 12.623], [0.127, 2.464, 17.69], [8.037, 6.832, 13.995], [8.776, 5.629, 14.611], [9.528, 0.79, 13.905], [4.081, 8.111, 16.317], [1.54, 1.862, 17.959]]}, "structure_after_r2SCAN": {"cell_angstrom": [10.5, 10.5, 30.0], "elements": "O O Si O O O O O O Si Si O Si Si Si O O O Si O O O Si O O O Si Si O O Si O O O Si O Si O O Si O O O O O Si O Si O Si Si O O Si Si Si O O O O O Si O O O O Si Si O O O O Hf Hf O Hf O O Hf O Hf O O Hf Hf O Hf O Hf O O O O O O Hf O O O O O Hf O Hf O O Hf Hf O O Hf O O O O O O O O O Hf O O O O Hf O O Hf Hf Hf O O Hf O Hf Hf O O O O O Hf O O P O O O O Nb O O P O Nb O O P O O O O O O O O O P P O P", "tags": "1000010001111101010001000001111010010001110111011001110010010001001010101112121211112221212222111111221111212121222121221211221211112222222211221111111111111111111111111111", "positions_angstrom": [[5.426, 4.3, 10.177], [2.27, 1.735, 8.371], [4.449, 5.534, 6.173], [8.019, 7.15, 5.181], [8.524, 3.012, 6.405], [10.149, 5.528, 10.306], [5.318, 6.712, 5.432], [0.569, 9.319, 8.621], [6.514, 10.289, 7.671], [2.882, 0.772, 9.521], [2.45, 7.765, 11.772], [5.768, 8.513, 9.615], [10.399, 3.443, 12.791], [1.558, 0.134, 12.29], [6.81, 8.898, 8.488], [10.184, 3.042, 11.229], [5.598, 1.404, 5.808], [8.323, 9.055, 9.112], [6.651, 0.181, 6.073], [6.735, 7.722, 7.378], [9.37, 0.597, 7.824], [2.291, 1.104, 13.412], [8.494, 4.187, 7.518], [1.124, 5.967, 8.296], [9.398, 8.479, 6.872], [2.342, 7.92, 7.15], [1.857, 1.486, 6.783], [9.487, 4.05, 10.141], [4.27, 1.298, 10.103], [2.202, 6.49, 12.724], [6.792, 7.512, 13.586], [7.057, 4.287, 8.218], [6.551, 2.042, 11.012], [2.818, 5.676, 6.079], [5.484, 4.293, 8.563], [1.402, 3.958, 12.988], [4.62, 2.615, 6.306], [8.17, 0.663, 5.636], [8.886, 5.684, 7.102], [5.461, 8.554, 11.182], [2.015, 9.119, 12.524], [7.013, 6.601, 17.044], [1.88, 10.378, 6.551], [4.008, 7.904, 11.398], [5.535, 10.088, 11.659], [1.14, 6.004, 9.894], [4.791, 5.529, 7.768], [2.426, 4.956, 12.231], [4.304, 9.714, 17.868], [1.972, 9.331, 7.784], [1.638, 6.504, 6.83], [7.984, 4.217, 10.655], [10.466, 0.206, 12.558], [6.575, 3.669, 11.179], [9.27, 1.555, 6.501], [6.573, 7.714, 5.759], [1.55, 7.483, 10.439], [0.367, 1.914, 6.224], [4.869, 4.063, 5.573], [6.569, 7.74, 12.003], [4.868, 2.918, 7.907], [9.285, 6.987, 6.219], [3.149, 9.836, 8.776], [6.389, 3.995, 12.744], [9.59, 3.572, 8.546], [6.321, 9.27, 5.286], [5.285, 1.123, 11.335], [9.541, 9.507, 8.128], [1.879, 0.632, 10.798], [3.066, 2.214, 5.986], [2.157, 4.949, 10.61], [0.346, 6.641, 5.828], [4.87, 5.974, 19.862], [8.409, 4.993, 20.118], [9.89, 0.604, 20.646], [3.106, 0.646, 22.838], [6.675, 10.067, 20.593], [8.355, 9.737, 22.359], [4.835, 9.971, 19.832], [6.604, 7.332, 24.372], [9.615, 1.76, 18.88], [7.624, 2.662, 17.65], [8.978, 5.122, 17.999], [3.336, 7.861, 17.669], [10.105, 5.893, 22.849], [3.101, 4.519, 24.322], [8.359, 3.228, 23.945], [3.558, 5.325, 14.932], [4.857, 8.48, 23.943], [5.666, 4.164, 15.999], [1.357, 7.009, 22.556], [4.854, 1.764, 22.552], [4.856, 7.011, 22.554], [3.103, 9.769, 24.306], [5.657, 1.388, 18.956], [8.571, 9.487, 20.221], [2.817, 2.516, 17.398], [10.345, 6.207, 14.873], [10.032, 5.864, 20.736], [8.259, 4.89, 15.323], [10.104, 7.331, 24.372], [3.106, 5.892, 22.849], [10.379, 8.519, 20.608], [1.223, 6.946, 20.32], [6.686, 5.894, 20.764], [1.141, 6.159, 18.599], [6.605, 5.896, 22.846], [0.19, 9.45, 16.614], [10.109, 2.079, 24.365], [6.304, 0.9, 16.579], [8.356, 8.483, 23.944], [4.227, 0.24, 14.69], [8.36, 4.488, 22.366], [1.36, 1.763, 22.547], [1.351, 9.735, 22.358], [4.832, 7.863, 19.462], [6.608, 9.775, 24.315], [3.057, 6.055, 20.723], [4.861, 9.736, 22.36], [10.11, 4.521, 24.323], [1.262, 10.104, 20.198], [3.106, 2.076, 24.372], [2.185, 8.55, 19.383], [1.434, 4.676, 16.462], [4.851, 4.485, 22.366], [4.855, 3.228, 23.947], [9.2, 7.848, 16.826], [6.606, 4.522, 24.317], [3.31, 4.367, 16.606], [5.401, 9.58, 15.929], [10.639, 6.014, 16.968], [1.399, 7.904, 16.701], [8.354, 7.012, 22.555], [10.107, 0.644, 22.839], [6.605, 2.082, 24.368], [1.356, 8.479, 23.943], [6.605, 0.646, 22.84], [3.108, 7.329, 24.375], [10.105, 9.773, 24.314], [8.357, 1.763, 22.552], [8.072, 7.804, 19.049], [8.976, 3.151, 20.001], [1.358, 3.228, 23.945], [1.356, 4.484, 22.364], [9.382, 4.69, 13.119], [3.731, 1.449, 13.948], [4.573, 1.715, 12.68], [6.993, 9.034, 17.178], [7.985, 0.539, 18.572], [10.219, 9.996, 18.432], [7.166, 4.594, 17.111], [3.776, 2.742, 14.726], [6.554, 8.789, 14.484], [7.796, 7.821, 17.53], [5.817, 6.306, 14.04], [5.049, 4.63, 14.043], [3.865, 5.801, 17.97], [8.124, 0.68, 13.426], [6.771, 1.354, 17.934], [1.742, 0.32, 16.831], [3.166, 0.254, 20.662], [6.264, 4.684, 18.693], [1.316, 1.445, 19.094], [10.015, -0.002, 15.007], [10.095, 2.247, 13.848], [3.923, 4.492, 12.492], [0.206, 2.282, 17.188], [8.303, 6.854, 13.68], [9.073, 5.664, 14.288], [9.542, 0.751, 13.733], [4.235, 8.008, 15.982], [1.584, 1.664, 17.554]]}, "notes_on_the_results": {"note": "This is one small cell. Its step scatters from cell to cell by 0.6 to 1.2 V, depending on the layer, so only the mean of many is a prediction. A state's shares are as the DFT code divides it among the atoms, and another division would give other shares. In 30 of the 114 cells in the mean, cutting 3 bonds or fewer would part the two films. The other 84 have a mean shift of −0.62 ± 0.10 V."}, "run_times": ["melt and quench of 2 cells with the learned potential PET-MAD, 64 runs (172 atoms): 2,128 to 6,033 s each on 4 vCPUs (AMD EPYC, Intel Xeon).", "r²SCAN relaxation, 127 runs (172 atoms): 105 to 955 s each on 16 vCPUs (AMD EPYC, Intel Xeon).", "HSE06 single point, 3 runs (172 atoms): 422 to 523 s each on 16 vCPUs (AMD EPYC, Intel Xeon)."]}